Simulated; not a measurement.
{"formula": "Sr4Ti3IrO12", "space_group": "P4/m", "property": "relaxed structure and formation energy", "method": {"name": "r²SCAN", "program": "Our DFT code, and our DFT code for spin–orbit coupling, in r²SCAN's locally collinear form", "known_error": "On oxides and halides in our tests, it missed measured formation enthalpies by 0.07 eV per atom and volumes by 1% on average. Its competing phases and elements may have used one too. Put on one zero, their energies agreed within 0.13 meV per atom in nine of ten, but about one magnetic run in fifty ended in another state."}, "notes": ["DFT took every step of the relaxation. No distortion of lower symmetry was looked for, except any that an order of spins or orbitals brings, so the crystal may be unstable against one.", "The values with spin–orbit coupling rest on a further run, with no atom moved and the spins started along c. All the others leave it out. In our tests on six compounds, our DFT code and VASP differed by 0.01 eV per atom on average in the coupling's effect on the formation energy.", "The hull is built from a list of measured and predicted phases of these elements, in the same method. Most of those were relaxed by a learned potential and then loosely by DFT, which in a few left the potential's cell as it was.", "In our tests the cohesive energies of 22 transition metals missed by 0.4 eV per atom on average, and a compound carries its elements' errors in proportion.", "A label such as Ti1 counts that element's sites, in the structure's order.", "The magnetic orders were compared without spin–orbit coupling, which is strong on Ir, and can change which is lowest.", "r²SCAN can choose the wrong magnetic order, or give one to a crystal that really has none."], "caution": "Some of these results are doubtful; see the notes after them.", "structure": {"cell": {"a": 5.506, "c": 7.903}, "sites": [["Sr", "4i", 0, 0.5, 0.2444], ["Ti", "1a", 0, 0, 0], ["Ti", "1b", 0, 0, 0.5], ["Ti", "1c", 0.5, 0.5, 0], ["Ir", "1d", 0.5, 0.5, 0.5], ["O", "2g", 0, 0, 0.2496], ["O", "2h", 0.5, 0.5, 0.2441], ["O", "4j", 0.2306, 0.2676, 0], ["O", "4k", 0.2246, 0.7278, 0.5]], "relaxed_in": "r²SCAN", "before_relaxation": {"source": "a calculated one from the Open Quantum Materials Database", "space_group": "P-1", "cell": {"a": 5.549, "b": 5.55, "c": 7.875, "alpha": 90.04, "beta": 90.02, "gamma": 90}, "sites": [["Sr", "2i", 0.001, 0.5082, 0.2458], ["Sr", "2i", 0.4999, 0.0081, 0.2457], ["Ti", "1a", 0, 0, 0], ["Ti", "1b", 0, 0, 0.5], ["Ti", "1e", 0.5, 0.5, 0], ["Ir", "1h", 0.5, 0.5, 0.5], ["O", "2i", 0.0328, 0.003, 0.7506], ["O", "2i", 0.2277, 0.2684, 0.4823], ["O", "2i", 0.2343, 0.2656, 0.0166], ["O", "2i", 0.2653, 0.7662, 0.0164], ["O", "2i", 0.2685, 0.7723, 0.4824], ["O", "2i", 0.4653, 0.503, 0.7534]]}}, "values": {"formation_energy_eV_per_atom": -3.056, "energy_above_hull_meV_per_atom": 0, "cohesive_energy_eV_per_atom": 6.18, "band_gap_eV": 0.29, "density_g_per_cm3": 6.09, "volume_Å3_per_atom": 11.98, "magnetic_order": "antiferromagnetic", "kind_of_order_is_decided_in_this_method": true, "net_moment_μB_per_formula_unit": 0.0, "formation_energy_with_spin_orbit_eV_per_atom": -3.066, "band_gap_with_spin_orbit_eV": 0.37, "dimensions_of_bonding": 3, "is_polar": false, "nearest_neighbours_Å": {"Ti–O": 1.93, "Ir–O": 1.97, "Sr–O": 2.64}, "neighbours": {"Sr": "12 O at 2.64 to 2.94 Å [SrO₁₂ cuboctahedron]", "Ti1, Ti2 and Ti3": "6 O at 1.93 to 1.98 Å [TiO₆ octahedron]", "Ir": "6 O (4 at 1.97 and 2 at 2.02 Å) [IrO₆ octahedron]", "O1 and O3": "2 Ti at 1.95 to 1.98 Å (172 to 180° apart) and 4 Sr at 2.64 to 2.85 Å", "O2 and O4": "1 Ti at 1.93 to 1.94 Å, 1 Ir at 1.97 to 2.02 Å (Ti–O–Ir 169 to 180°) and 4 Sr at 2.68 to 2.94 Å"}, "shortest_distances_of_other_pairs_Å": {"Sr–Ti": 3.36, "Sr–Ir": 3.41, "Sr–Sr": 3.86, "Ti–Ti": 3.89, "Ti–Ir": 3.89}, "lowest_mixture_of_other_formulas": [{"formula": "SrTiO3", "space_group": "I4/mcm", "share_of_atoms": 0.5, "formation_energy_eV_per_atom": -3.454, "structure_is_from": "the Materials Project"}, {"formula": "Sr2TiIrO6", "space_group": "C2/m", "share_of_atoms": 0.5, "formation_energy_eV_per_atom": -2.658, "structure_is_by_analogy": true}], "energy_above_that_mixture_meV_per_atom": 0}, "notes_on_the_results": {"notes": ["The crystal's relaxation began in space group P-1 with 20 atoms in the primitive cell, and ended within 0.03 Å of the higher symmetry of space group P4/m.", "Through its 12 O, Sr shares faces with 6 Sr, 6 Ti and 2 Ir, and corners with 12 Sr. Through its 6 O, Ti1 shares faces with 8 Sr, and corners with 6 Ti (Ti–O–Ti 172 to 180°). Through its 6 O, Ti2 shares faces with 8 Sr, and corners with 2 Ti (Ti–O–Ti 180°) and 4 Ir. Through its 6 O, Ti3 shares faces with 8 Sr, and corners with 4 Ti (Ti–O–Ti 172°) and 2 Ir. Through its 6 O, Ir shares faces with 8 Sr, and corners with 6 Ti.", "The formation energy is relative to fcc Sr (ferromagnetic in r²SCAN, unlike the real metal; the moments lower that metal by about 8 meV per Sr atom), ω-Ti (lower in r²SCAN than its usual form), fcc Ir and O₂ molecules.", "No other structure of this formula was found to lie lower.", "Whether the band gap is direct is left open, since the calculated cell, of 40 atoms, is nearly 8 copies of a smaller one, whose bands it folds together.", "Spin–orbit coupling changes the gap by at most a third, and on average narrows the direct gaps by under a third of the least one, so the bands are taken not to be inverted by it.", "Without a U, the gap in r²SCAN of a compound with moments on an open d shell can be several times too narrow.", "Spin–orbit coupling takes its largest spin moment from 0.38 to 0.07 μB.", "The two runs' gaps are 0.37 eV with the coupling and 0.31 eV without it. The gap with the coupling is given as it stands, so its difference from the ground state's own gap includes the change of PAW data.", "With spin–orbit coupling, Ir's spin density can point many ways within each atom, and r²SCAN has no unique form for that. The run with it takes the locally collinear form, which follows the spin's direction at each point. The gap and Ir's spin can depend strongly on that choice, and on the code. The projected form, which is our DFT code's default and takes only the spin along one axis, tends to give narrower gaps, and the multicollinear form wider ones. None is known to be the most accurate. We haven't tested this form's energies or densities of states against another code."]}, "run_times": {"relaxation_and_ground_state": ["The learned potential PET-MAD, first guess at the structure, which DFT may not use (20 atoms): 16 s on 4 vCPUs (AMD EPYC).", "Our DFT code, r²SCAN single point, 39 runs: from 12 s (20 atoms, 108 k-points, light settings) to 2.0 min (80 atoms, 36 k-points, spin-polarised, light settings) on 16 vCPUs (AMD EPYC), summing to 17 min.", "Our DFT code, r²SCAN relaxation, 13 runs: from 49 s (20 atoms, 150 k-points, 10 steps) to 4.6 min (40 atoms, 200 k-points, spin-polarised, 2 steps) on 16 vCPUs (AMD EPYC), summing to 26 min.", "Our DFT code, r²SCAN single point with band energies, 2 runs (40 atoms, 200 k-points, spin-polarised): 3.9 min (bands at 176 k-points) and 4.3 min (bands at 80 k-points) on 16 vCPUs (AMD EPYC).", "Our DFT code, r²SCAN single point with band energies (40 atoms, 36 k-points, bands at 12 k-points, spin-polarised): 47 s on 16 vCPUs (Intel Xeon).", "Our DFT code, r²SCAN+SOC single point with band energies (40 atoms, 36 k-points, bands at 12 k-points, with a search for the band edges over many further k-points): 6.1 min on 16 vCPUs (Intel Xeon).", "Together these used 16 vCPU-hours."]}}